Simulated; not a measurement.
{"kind": "the pinning of a ferroelectric domain wall by a point defect", "material": "HfO₂", "phase": "the polar orthorhombic phase (Pca2₁), with its long axis a, its polar and spacer layers of oxygen stacked along b, and its polar axis c. Its non-polar parent is taken as the cubic fluorite", "condition": "a bulk crystal strained across its polar axis, by −1% in both directions, with c relaxed, as in a film", "wall": "180° wall on (010), with the tetragonal pattern kept and the polar layers in register", "domains": "B is A under the operation (−a,b,−c) about a cation's site of the cubic fluorite. The tetragonal pattern is the oxygen columns' alternating shift along a.", "route": "As the wall moves, each oxygen stays within its own tetrahedron of cations.", "defect": "N in place of O, with a charge of −1", "site": "at (0.25, 0.25, 0.25) of the non-polar parent's cell. The oxygen's site has 4 cation neighbours in A and 4 in B", "method": "Plane-wave PAW DFT at 0 K, with no applied field and no zero-point energy, in our DFT code, whose builds are named with the runs below. The main method is r²SCAN+rVV10, on whose forces the structures were relaxed. The periodic cell has 216 sites and two walls, and is 45 Å long. Its vectors are held at the clean cell's, midway through a step. The defect repeats every 7.3 Å along the wall, one to 53 Å², and every energy is for that area. A uniform background balances its charge, with no correction. Its images make a charged sheet, whose field can attract a wall that is more polarisable than a domain. One wall was put at 4 places, 5.0 Å apart. At each, the defect began on its own site, wherever the switching had carried that, and its diffusion wasn't searched. Deep in a domain the defect lies 14.9 Å or more from either wall. Each time DFT relaxed it, the learned potential PET-MAD then relaxed 11 shaken copies, and DFT tried the lowest other forms that it found, and those from the wall's other places, if any. PET-MAD also relaxed up to 12 starts each time with one nearby oxygen moved by about 1 Å. DFT tried up to three low forms from those, and any like forms from the other places, short of a hop, which lowered none of the structures. A wall's stated distance leaves out any slide or lean of under a fifth of a step. At its lowest place, the host's moves and any empty site count from a clean cell whose wall lies only about there, which can shift them by 0.1 Å or more. A climbing elastic band joins each place to the next. It began on the clean wall's path, and on another too where PET-MAD found a lower one from other orders of the moving rows. The values in r²SCAN, PBEsol, LDA and HSE06 are single points on the main method's structures, stretched to each one's own lattice, which tend to agree better than separate relaxations would. At this wall the LDA can favour the form halfway through a step, where it usually has no point. So its barriers, which count from a band's ends, can lie far under its highest climbs, as they did by 21 to 69% in three alloys that are rich in Zr. Our DFT code's energies are on a shifted 2×2×1 k-mesh, at a cutoff of 540 eV (510 in HSE06). Its search for lower electronic states was on for each of those points, which were closed shells, without spin.", "numerical_checks": "For 55 cases in AlN, GaN and ZnO, a cell of 1.5 or 2 times the area, with longer columns, changed 54 bindings by 0.012 eV on average (7% of their mean size, and 0.15 eV at most, though some under 0.04 eV rose by half or more), and one by 0.22 eV, or 46% (GaN's N vacancy with a charge of +3, which took another form in the wider cell). But the barrier through the defect, less the clean wall's, fell in 46 of the 47 that have one, on average by about 100% of its mean size, and in nine enough to change its sign. For three defects in PbTiO₃, at 2.25 times the area, those two changes were 27% and 87%. For six at HfO₂'s Pbca wall, at twice the area, they were 7% and 104%, and for a charged vacancy the second changed sign. At another of HfO₂'s (010) walls three bindings fell by 8 to 38%, most for a charged vacancy that had held the wall partway through a step. So barriers, and such bindings, hold only for the cell that is named. Other walls of fluorites, and the niobates, hadn't been compared so. In 16 cases VASP's bindings on the same structures differed by 4% on average. Three times as many shaken copies changed none of 15 defects in AlN, HfO₂ and PbTiO₃ by over 1 meV, but shakes can miss a lower form altogether. Only fluorites can have had such starts, and the method says if they did. ", "series": ["The 180° wall on (010), with the tetragonal pattern kept and the polar layers in register, moving so that each oxygen stays within its own tetrahedron of cations, in HfO₂, a bulk crystal strained across its polar axis, by −1% in both directions, with c relaxed, as in a film, with a defect at (0.25, 0.25, 0.25) of the non-polar parent's cell, in a supercell of 216 sites, changing the defect", "The 180° wall on (010), with the tetragonal pattern kept and the polar layers in register, moving so that each oxygen stays within its own tetrahedron of cations, in HfO₂, with N in place of O, with a charge of −1, at (0.25, 0.25, 0.25) of the non-polar parent's cell, changing the biaxial strain"], "lab_check": "No measured wall energy, barrier or binding energy was found for HfO₂ or ZrO₂, so these values are unchecked. Of the first twelve 180° walls calculated in Hf₀.₅Zr₀.₅O₂, the main method's lowest is the one that is locally Pbca, which is the one that has been imaged (PMC8814215). That is a weak test, since earlier calculations agree. A preprint's line scans find more La at two of HfO₂'s walls than in the domains (arXiv:2603.15041), and our mark, set beforehand, was that La paired with a vacancy binds by over 0.05 eV at more than half of the walls. It does so at four of the six that were calculated, one of them by only 0.07 eV, and the other two give no binding, since the vacancy hops. That too is weak, as it tests only a sign, and our rule for telling a hop was settled after those runs.", "frame": "The wall lies in the xy plane, with the domain A above it and B below, and a step moves it upwards, so that B grows. From the non-polar parent, A's cations are shifted against its anions towards +x, and B's towards −x, and at a 90° wall both towards +z as well. A row is a line of atoms along x.", "meanings": "The binding energy is how far the lowest of the wall's places lies below the defect deep in the domain that it prefers. It's about zero or negative for a defect that repels the wall. It's counted from the named site, and another may be far lower even in a domain. The highest climb is the largest rise from any place to a later one as the wall passes, where steps beyond those calculated are taken to have the clean barrier.", "binding_energy_eV": {"r²SCAN+rVV10": 0.006, "r²SCAN": 0.004, "PBEsol": 0.005, "LDA": 0.012, "HSE06": 0.005}, "energy_deep_in_B_less_that_deep_in_A_eV": {"r²SCAN+rVV10": 0.0, "r²SCAN": 0.001, "PBEsol": 0.001, "LDA": 0.001, "HSE06": 0.002}, "clean_wall's_barrier_eV": {"r²SCAN+rVV10": 0.213, "r²SCAN": 0.235, "PBEsol": 0.182, "LDA": 0.128, "HSE06": 0.193}, "barrier_of_the_step_through_the_defect_upwards_and_downwards_eV": {"r²SCAN+rVV10": [0.217, 0.434], "r²SCAN": [0.217, 0.438], "PBEsol": [0.187, 0.417], "LDA": [0.162, 0.399], "HSE06": [0.176, 0.416]}, "highest_climb_to_pass_the_defect_upwards_and_downwards_eV": {"r²SCAN+rVV10": [0.439, 0.445], "r²SCAN": [0.448, 0.452], "PBEsol": [0.422, 0.428], "LDA": [0.404, 0.401], "HSE06": [0.423, 0.428]}, "agreement": "Every method puts the defect's binding energy to the wall within 0.02 of zero. The methods agree on the sign of the barrier of the step through the defect, as the mean of its two directions, less the clean wall's, and span 40% of the largest value. The methods agree on the sign of the highest climb to pass the defect, in the harder direction, less the clean wall's barrier, and span 21% of the largest value.", "as_the_wall_passes": {"states": ["defect deep in A", "wall 5.0 Å below the defect", "top of band 1", "wall 0.0 Å below the defect", "top of band 2", "wall 5.0 Å above the defect", "top of band 3", "wall 9.9 Å above the defect", "defect deep in B"], "energies_eV": {"r²SCAN+rVV10": [0.0, 0.001, 0.439, 0.222, 0.439, 0.005, 0.283, -0.006, 0.0], "r²SCAN": [0.0, 0.007, 0.448, 0.231, 0.448, 0.01, 0.295, -0.004, 0.001], "PBEsol": [0.0, 0.001, 0.422, 0.235, 0.422, 0.005, 0.258, -0.005, 0.001], "LDA": [0.0, -0.012, 0.393, 0.229, 0.392, -0.007, 0.223, -0.008, 0.001], "HSE06": [0.0, 0.004, 0.423, 0.247, 0.423, 0.007, 0.256, -0.005, 0.002]}}, "in_r²SCAN+rVV10": {"clean_wall_energy_mJ_per_m2": 465, "single_domain": {"lattice_Å": {"a": 5.179, "b": 4.967, "c": 5.076}, "tensile_stress_GPa": {"a": -5.3, "b": -5.1, "c": 0.0}, "change_of_polarisation_as_the_wall_passes_by_Berry_phases_µC_per_cm2": 114.3}, "deep_in_A": {"N in place of O": {"distances_to_the_nearest_counter_ions_Å": [2.08, 2.1, 2.13, 2.14], "Bader_charge": -1.73}, "furthest_move_of_a_host_atom": "O, by 0.09 Å"}, "deep_in_B": {"N in place of O": {"distances_to_the_nearest_counter_ions_Å": [2.07, 2.1, 2.13, 2.14], "Bader_charge": -1.73}, "furthest_move_of_a_host_atom": "O, by 0.08 Å"}, "at_the_lowest_of_the_wall's_places": {"N in place of O": {"distances_to_the_nearest_counter_ions_Å": [2.08, 2.1, 2.13, 2.14], "Bader_charge": -1.73}, "furthest_move_of_a_host_atom": "O, by 0.09 Å"}}, "from_the_last_filled_level_to_the_first_empty_one_on_the_k-mesh_deep_in_A_deep_in_B_and_at_the_lowest_place_eV": {"about": "The charged sheet bends the bands across this cell, which can narrow these by 1 eV or more, and in a squat cell its images can widen them. So they're neither the crystal's gap nor a lone defect's level.", "r²SCAN+rVV10": [4.18, 4.18, 4.22], "HSE06": [5.13, 5.13, 5.18], "with_the_walls_and_no_defect": {"r²SCAN+rVV10": 5.06, "HSE06": 6.19}}, "structure_in_r²SCAN+rVV10": {"about": "The atoms within 3.9 Å of the defect at the lowest of the wall's places, in Å from it.", "atoms": ["N 0.000 0.000 0.000", "Hf -1.251 -1.395 -0.893", "Hf 1.247 -1.050 1.320", "Hf 1.244 1.482 -0.897", "Hf -1.246 1.140 1.310", "O 0.567 0.659 2.399", "O 2.575 0.108 0.001", "O -2.584 0.095 0.004", "O -0.005 2.621 0.466", "O 0.004 -2.633 0.427", "O 0.595 -1.944 -1.927", "O 0.634 0.680 -2.683", "O -1.992 -0.551 2.366", "O -1.933 -0.590 -2.644", "O -1.946 2.001 -1.902", "O 2.532 -2.484 0.414", "O -2.544 -2.488 0.456", "O 0.580 -1.922 3.060", "O 2.532 2.690 0.456", "O -2.544 2.695 0.414", "O 0.574 3.241 -1.898"]}, "run_times": ["r²SCAN+rVV10 relaxation of the unit cell in our DFT code, with starts or steps proposed by the learned potential PET-MAD, and its Berry phases, 2 runs (12 atoms): 73 to 95 s each on 8 vCPUs (AMD EPYC).", "r²SCAN+rVV10 relaxations and elastic bands of a clean wall in our DFT code, with starts or steps proposed by the learned potential PET-MAD and a rough term for long-range fields (108 atoms): 9,140 s on 16 vCPUs (Intel Xeon).", "r²SCAN+rVV10 single points in our DFT code, with a search for lower electronic states, 3 runs (108 to 216 atoms): 713 to 2,840 s each on 16 vCPUs (AMD EPYC, Intel Xeon).", "r²SCAN+rVV10 relaxations and elastic bands of the clean wall in the defect's cell, in our DFT code, with starts or steps proposed by the learned potential PET-MAD (216 atoms): 5,732 s on 32 vCPUs (Intel Xeon).", "r²SCAN+rVV10 relaxations of the defect with the wall at one place, in our DFT code, with starts or steps proposed by the learned potential PET-MAD, 6 runs (216 atoms): 375 to 531 s each on 16 vCPUs (AMD EPYC, Intel Xeon).", "r²SCAN+rVV10 relaxations in our DFT code, where the defect's forms at the wall's places differed, from each other's: 14 s on 16 vCPUs (Intel Xeon).", "a search by the learned potential PET-MAD for forms of the defect with one anion moved far, and r²SCAN+rVV10 relaxations in our DFT code of any low ones, 6 runs: 91 to 223 s each on 16 vCPUs (AMD EPYC, Intel Xeon).", "r²SCAN+rVV10 elastic bands of one step of the wall, in our DFT code, with starts or steps proposed by the learned potential PET-MAD, 3 runs (216 atoms): 2,117 to 2,439 s each on 16 vCPUs (AMD EPYC, Intel Xeon).", "r²SCAN relaxation of the unit cell in our DFT code, with starts or steps proposed by the learned potential PET-MAD, and its Berry phases, 2 runs (12 atoms): 61 to 95 s each on 8 vCPUs (AMD EPYC).", "r²SCAN single points in our DFT code, with a search for lower electronic states, 2 runs (216 atoms): 1,873 to 3,213 s each on 16 vCPUs (AMD EPYC).", "PBEsol relaxation of the unit cell in our DFT code, with starts or steps proposed by the learned potential PET-MAD, and its Berry phases, 2 runs (12 atoms): 63 to 70 s each on 8 vCPUs (AMD EPYC).", "PBEsol single points in our DFT code, with a search for lower electronic states, 2 runs (216 atoms): 318 to 826 s each on 16 vCPUs (AMD EPYC).", "LDA relaxation of the unit cell in our DFT code, with starts or steps proposed by the learned potential PET-MAD, and its Berry phases, 2 runs (12 atoms): 55 to 97 s each on 8 vCPUs (AMD EPYC).", "LDA single points in our DFT code, with a search for lower electronic states, 2 runs (216 atoms): 1,158 to 2,713 s each on 16 vCPUs (Intel Xeon).", "HSE06 relaxation of the unit cell in our DFT code, with starts or steps proposed by the learned potential PET-MAD, 2 runs (12 atoms): 63 to 91 s each on 8 vCPUs (AMD EPYC).", "HSE06 single points in our DFT code, with a search for lower electronic states (216 atoms): 6,193 s on 32 vCPUs (Intel Xeon).", "HSE06 single points in our DFT code, with a search for lower electronic states (216 atoms): 329 s on one H100."]}